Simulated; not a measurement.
{"formula": "SrRh2SnP", "space_group": "P4/nmm", "property": "orbital make-up of the electronic states", "method": {"name": "r²SCAN, with Löwdin's projections of the states", "program": "our DFT code", "known_error": "In our tests on 61 crystals, our DFT code and VASP agreed within 0.05 eV on a centre and 1 point on a share nine times in ten, but another choice of orbitals often changes a share by 10 to 60% of itself, and typically moves a centre by 0.1 eV, or by 0.3 for an early metal's d and 0.7 for a metal's p."}, "notes": ["Our DFT code projects the states on free atoms' orbitals, made orthogonal by Löwdin's method, and our own script averages over energy, so counts and shares are approximate.", "A shell's centre is the mean energy of the middle 80% of its filled states, over all its element's atoms, and its marks are the means around their 10% and 90% points. Its count includes its share of the bonds, so a formally empty shell has one too.", "Energies are from the Fermi level, and states are counted down to −12 eV, or −17 for Sn 5s, Sn 5p and P 3p. A shell may have gaps between its marks, so its centre is a mean and needn't be a level. Weight in a distant band can pull a mark far out, and the centre too.", "Densities of states are of both spins, and are converged to about 5%, except beside narrow peaks and in dips. Those at the Fermi level are averaged over about 0.1 eV, so beside a steep edge they take in its tail.", "The rest of the states lies in shells that aren't named, such as most elements' outer s, or in no orbital, as between the atoms. Most metals' empty p shells aren't projected on, so their neighbours' counts and shares take in part of that weight.", "The empty d shell of Sr is projected on for the shares, and not for the counts.", "The d shell of Sr is wide enough to take in part of the neighbours' states, so its weight at the Fermi level can be too high.", "These states are calculated without spin–orbit coupling, which would split Sn 5p."], "caution": "The crystal's structure or ground state is in some doubt; see the notes after the results.", "structure": {"origin_choice": 2, "cell": {"a": 4.268, "c": 10.455}, "sites": [["Sr", "2c", 0.25, 0.25, 0.2343], ["Rh", "2a", 0.75, 0.25, 0], ["Rh", "2c", 0.25, 0.25, 0.6624], ["Sn", "2b", 0.75, 0.25, 0.5], ["P", "2c", 0.25, 0.25, 0.8837]], "relaxed_in": "r²SCAN", "starting_structure": "a calculated one from the Open Quantum Materials Database"}, "values": {"filled_shells": {"Rh 4d": {"electrons_per_atom": 8.5, "centre_eV": -2.76, "lower_mark_eV": -5.2, "upper_mark_eV": -1.1}, "Sn 5s": {"electrons_per_atom": 1.4, "centre_eV": -7.95, "lower_mark_eV": -10.4, "upper_mark_eV": -2.8}, "Sn 5p": {"electrons_per_atom": 2.8, "centre_eV": -3.47, "lower_mark_eV": null, "upper_mark_eV": -0.5}, "P 3p": {"electrons_per_atom": 3.7, "centre_eV": -4.62, "lower_mark_eV": -6.0, "upper_mark_eV": -1.2}}, "states_at_the_fermi_level_per_eV_per_atom": 0.61, "mean_states_per_eV_per_atom_in_ranges_from_the_fermi_level": {"−1.5 to 0 eV": 0.55, "−0.3 to 0 eV": 0.73, "0 to 0.3 eV": 0.6, "0 to 1.5 eV": 0.49}, "shares_at_the_fermi_level_percent": {"Rh 4d": 48, "Sn 5p": 15, "P 3p": 14, "Sr 4d": 14, "Sn 5s": 1, "the rest": 7}, "states_at_the_fermi_level_per_eV_per_atom_of_its_element": {"Sr 4d": 0.44, "Rh 4d": 0.74, "Sn 5s": 0.036, "Sn 5p": 0.46, "P 3p": 0.44}}, "ground_state": {"method": "r²SCAN", "program": "our DFT code", "energy_above_hull_meV_per_atom": 65, "magnetic_order": "antiferromagnetic", "kind_of_order_is_decided_in_this_method": false}, "notes_on_the_results": {"notes": ["Part of Sn 5p lies far down, among the s bands, which pull its lower mark down to −7.6 eV, so that isn't given as a value.", "Within 1.5 eV of the Fermi level the density of states, per eV and atom and averaged over about 0.1 eV, is highest (0.77) at −0.20 eV. Within 1.5 eV of the Fermi level it is lowest (0.35) at +1.35 eV.", "The remaining notes are on the crystal's structure and ground state.", "The magnetic order is undecided, since the lowest states are too close to rank with confidence. DFT often gives a metal weak moments that the real one lacks, so this one's may not be real."]}, "run_times": {"this_property": ["Our DFT code, r²SCAN single point with density of states, 2 runs (20 atoms, 192 k-points, 900-point k-mesh for the density of states, spin-polarised): 59 to 65 s each on 16 vCPUs (AMD EPYC).", "Of these, the runs added for the analysis of the shells (methods run: r²SCAN) used 17 vCPU-minutes.", "Of these, the runs added for the analysis of the Fermi level (methods run: r²SCAN) used 16 vCPU-minutes.", "A calculation may also rest on runs that weren't added for it."]}}